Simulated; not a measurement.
{"formula": "Ca2RhZn", "space_group": "P2_1/m", "property": "orbital make-up of the electronic states", "method": {"name": "r²SCAN, with Löwdin's projections of the states", "program": "our DFT code", "known_error": "In our tests on 61 crystals, our DFT code and VASP agreed within 0.05 eV on a centre and 1 point on a share nine times in ten, but another choice of orbitals often changes a share by 10 to 60% of itself, and typically moves a centre by 0.1 eV, or by 0.3 for an early metal's d and 0.7 for a metal's p."}, "notes": ["Our DFT code projects the states on free atoms' orbitals, made orthogonal by Löwdin's method, and our own script averages over energy, so counts and shares are approximate.", "A shell's centre is the mean energy of the middle 80% of its filled states, over all its element's atoms, and its marks are the means around their 10% and 90% points. Its count includes its share of the bonds, so a formally empty shell has one too.", "In our tests against measurement (in arXiv:1505.05245 and arXiv:2007.11150), r²SCAN put the d states of Zn and Cd 1.6 to 3.2 eV too high.", "Energies are from the Fermi level, and states are counted down to −12 eV, or −17 for Zn 3d. A shell may have gaps between its marks, so its centre is a mean and needn't be a level. Weight in a distant band can pull a mark far out, and the centre too.", "Densities of states are of both spins, and are converged to about 5%, except beside narrow peaks and in dips. Those at the Fermi level are averaged over about 0.1 eV, so beside a steep edge they take in its tail.", "The empty d shell of Ca is projected on for the shares, and not for the counts.", "The d shell of Ca is wide enough to take in part of the neighbours' states, so its weight at the Fermi level can be too high."], "caution": "Some of these results are doubtful; see the notes after them.", "values": {"filled_shells": {"Rh 4d": {"electrons_per_atom": 9.0, "centre_eV": -1.84, "lower_mark_eV": -2.7, "upper_mark_eV": -1.2}, "Zn 3d": {"electrons_per_atom": 10.0, "centre_eV": -7.3, "lower_mark_eV": -7.4, "upper_mark_eV": -7.2}}, "states_at_the_fermi_level_per_eV_per_atom": 0.36, "mean_states_per_eV_per_atom_in_ranges_from_the_fermi_level": {"−1.5 to 0 eV": 0.53, "−0.3 to 0 eV": 0.43, "0 to 0.3 eV": 0.37, "0 to 1.5 eV": 0.63}, "shares_at_the_fermi_level_percent": {"Ca 3d": 32, "Rh 4d": 19, "the rest": 49}, "states_at_the_fermi_level_per_eV_per_atom_of_its_element": {"Ca 3d": 0.23, "Rh 4d": 0.27, "Zn 3d": 0.005}}, "structure": {"cell": {"a": 5.877, "b": 4.175, "c": 8.292, "beta": 109.82}, "sites": [["Ca", "2e", 0.1924, 0.25, 0.4204], ["Ca", "2e", 0.7281, 0.25, 0.9377], ["Rh", "2e", 0.1675, 0.25, 0.7791], ["Zn", "2e", 0.6465, 0.25, 0.2812]], "relaxed_in": "r²SCAN", "starting_structure": "a calculated one from the Alexandria database"}, "ground_state": {"method": "r²SCAN", "program": "our DFT code", "energy_above_hull_meV_per_atom": 0, "magnetic_order": "none"}, "notes_on_the_results": {"notes": ["Within 1.5 eV of the Fermi level the density of states, per eV and atom and averaged over about 0.1 eV, is highest (1.74) at the lower end of that range. Within 1.5 eV of the Fermi level it is lowest (0.32) at −0.45 eV.", "The rest of the states lies in shells that aren't named, such as most elements' outer s, or in no orbital, as between the atoms. At the Fermi level it is so large that the named shells are a poor description. Most metals' empty p shells aren't projected on, so their neighbours' counts and shares take in part of that weight."]}, "run_times": {"this_property": ["Our DFT code, r²SCAN single point with density of states, 2 runs (8 atoms, 315 k-points, 1,728-point k-mesh for the density of states): 30 to 41 s each on 16 vCPUs (AMD EPYC).", "Of these, the runs added for the analysis of the shells (methods run: r²SCAN) used 11 vCPU-minutes.", "Of these, the runs added for the analysis of the Fermi level (methods run: r²SCAN) used 8.0 vCPU-minutes.", "A calculation may also rest on runs that weren't added for it."]}}